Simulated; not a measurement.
{"formula": "MgAlB4", "space_group": "Pbam", "property": "optical response and colour of a metal", "method": {"name": "r²SCAN", "program": "dft", "known_error": "In our tests on 21 metals, its reflectance near 633 nm missed the measured one by 4 percentage points in the median, but by 19 to 28 in copper, TiN and AuAl₂, and in an earlier test by 38 in VN."}, "notes": ["The spectrum is that of independent particles, without local fields or spin–orbit coupling. The free electrons' damping isn't calculated, but taken as 0.1 eV. The transitions between bands are smeared by 0.1 eV, and their lifetimes, which would smooth peaks and dips, are left out.", "A reflectance is a flat surface's at normal incidence, and the colour is that of its mirror reflection in daylight. They and ε are means over polarisations. The film is free-standing and has that mean ε, and the sunlight is AM1.5G. The sphere is far smaller than the wavelength, and a value for a range is a mean over photon energy. The dip is the lowest clear local minimum from 390 to 750 nm, and its place is only rough.", "The lowest plasmon is taken as the first energy at which ε₁ rises through zero with an ε₂ under 2, or under 5 if that zero is sharp. The strongest peak of energy loss can lie far higher."], "caution": "The crystal's structure or ground state is in some doubt; see the notes after the results.", "structure": {"cell": {"a": 5.884, "b": 11.311, "c": 3.353}, "sites": [["Mg", "4g", 0.128, 0.1507, 0], ["Al", "4g", 0.1414, 0.4092, 0], ["B", "4h", 0.0179, 0.6961, 0.5], ["B", "4h", 0.1156, 0.5501, 0.5], ["B", "4h", 0.1321, 0.9708, 0.5], ["B", "4h", 0.2018, 0.8137, 0.5]], "relaxed_in": "r²SCAN", "starting_structure": "a calculated one from the Open Quantum Materials Database"}, "values": {"unscreened_plasma_energy_of_free_electrons_eV": 5.16, "least_unscreened_plasma_energy_over_polarisations_eV": 3.19, "polarisation_of_plasmon_and_onset": "along c", "lowest_plasmon_eV": 2.56, "interband_onset_eV": 3.38, "width_of_clear_window_above_plasmon_eV": 0.82, "reflectance_percent": {"450 nm": 28, "550 nm": 53, "633 nm": 63, "650 nm": 61}, "permittivity_at_633_nm": {"ε1": 1.7, "ε2": 13}, "dip_in_reflectance": {"wavelength_nm": 410, "reflectance_percent": 23}, "interband_ε2": {"0.5 eV": 8.9, "0.75 eV": 9.6, "1 eV": 8.4, "1.25 eV": 15, "1.5 eV": 9.6, "2 eV": 13, "3 eV": 4.8, "5 eV": 12}, "colour_CIELAB": {"L*": 78, "a*": 0, "b*": 30, "C*": 30}, "sunlight_absorbed_by_an_opaque_piece_percent": 45, "daylight_through_a_10_nm_film_percent": 44, "width_of_hyperbolic_range_eV": 0.16, "absorption_of_a_small_sphere_in_water_um2_per_um3": {"400 to 700 nm": 26, "700 to 1350 nm": 4.6}, "mean_interband_ε2_from_800_to_2500_nm": 11}, "ground_state": {"method": "r²SCAN", "program": "dft", "energy_above_hull_meV_per_atom": 44, "magnetic_order": "none"}, "notes_on_the_results": {"notes": ["The free electrons' plasma energy is 5.16 eV (3.5 along a, 3.2 along b and 7.6 along c). The plasmon is given for light polarised along c, where the crystal conducts best. With the transitions between bands, the lowest plasmon lies at 2.56 eV, where that polarisation's ε₁ rises through zero and ε₂, with the free electrons' part, is 0.80. By axis, the lowest plasmons are: none under 8 eV (a zero at 0.75 eV is too damped) along a, none under 8 eV (a zero at 0.62 eV is too damped) along b and 2.56 eV along c.", "Up to 8 eV, the mean ε₂ of the transitions between bands has local peaks of 16 at 1.2 eV, 13 at 2.0 eV and 14 at 5.5 eV. For light polarised along c, the ε₂ of the transitions between bands first reaches 1 at 3.38 eV. It stays under 1 from the plasmon up to 3.38 eV, which is a clear window of 0.82 eV.", "At 633 nm, by axis, ε is 7.0 + 16i along a, 5.1 + 22i along b and −6.9 + 1.0i along c. Depending on the polarisation, it reflects 45% along a, 52% along b and 91% along c, a contrast of 45 points by the unrounded values.", "Between 0.5 and 5 eV, a small sphere of it in water absorbs with its most prominent peak at 2.20 eV, where its cross-section for each volume is 99 μm² per μm³ and ε is −3.5 + 0.87i for the polarisation that absorbs most. The sphere's plasmon needs ε₁ near −3.5 and a small ε₂.", "From 0.95 eV to 1.11 eV the crystal is hyperbolic: ε₁ is negative for one polarisation and positive for another, and in both larger in size than ε₂. The loss matters least at 1.04 eV, where ε is 9.2 + 17i along a, 17 + 12i along b and −45 + 5.5i along c. Its lower end is set by the positive ε₁, and just beyond it ε is 10 + 11i along b. Its upper end is set by the positive ε₁, and just beyond it ε is 20 + 20i along b.", "The remaining notes are on the crystal's structure and ground state.", "The crystal lies 44 meV per atom above another structure of this formula, one from the Materials Project in space group P6/mmm."]}, "run_times": {"this_property": ["r²SCAN single point with independent-particle optics (24 atoms, 270 k-points, 135-point k-mesh for the optics, 130 bands, k·p interpolation between the k-points): 28 s on 16 vCPUs (Intel Xeon)."]}}